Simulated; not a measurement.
{"formula": "YNi4Al", "space_group": "Cmmm", "property": "relaxed structure and formation energy", "method": {"name": "r²SCAN", "program": "dft", "known_error": "On alloys and other crystals with few anions or none in our tests, it missed measured formation enthalpies by 0.05 eV per atom and volumes by 1.5% on average. Its competing phases and elements may have used any of our builds. Put on one zero, their energies agreed within 0.13 meV per atom in nine of ten, but about one magnetic run in fifty ended in another state."}, "notes": ["A learned potential took the relaxation's first steps, and DFT finished it. No distortion of lower symmetry was looked for, except any that an order of spins or orbitals brings, so the crystal may be unstable against one.", "The hull is built from a list of measured and predicted phases of these elements, in the same method. Most of those were relaxed by a learned potential and then loosely by DFT, which in a few left the potential's cell as it was.", "In our tests the cohesive energies of 22 transition metals missed by 0.4 eV per atom on average, and a compound carries its elements' errors in proportion.", "The states at the Fermi level are averaged over about 0.1 eV.", "A label such as Ni1 counts that element's sites, in the structure's order.", "The formation energy is relative to hcp Y (ferromagnetic in r²SCAN, unlike the real metal; the moments lower that metal by about 40 meV per Y atom), ferromagnetic fcc Ni and fcc Al.", "Our list of phases has no other structure of this formula, so none was compared."], "values": {"formation_energy_eV_per_atom": -0.492, "energy_above_hull_meV_per_atom": 0, "cohesive_energy_eV_per_atom": 4.88, "band_gap_eV": 0.0, "states_at_fermi_level_per_eV_per_atom": 0.49, "unenhanced_sommerfeld_coefficient_mJ_per_K2_per_mol_of_atoms": 1.14, "density_g_per_cm3": 7.02, "volume_Å3_per_atom": 13.82, "magnetic_order": "none", "dimensions_of_bonding": 3, "is_polar": false, "nearest_neighbours_Å": {"Ni–Al": 2.44, "Y–Ni": 2.78}, "neighbours": {"Y": "14 Ni (2 at 2.78, 4 at 2.86 and 8 at 3.15 Å) and 4 Al at 3.19 Å", "Ni1": "2 Al at 2.44 Å, 6 Ni (4 at 2.44 and 2 at 2.49 Å) and 4 Y at 3.15 Å [icosahedron]", "Ni2": "2 Al at 2.44 Å, 7 Ni (4 at 2.44, 1 at 2.83 and 2 at 2.84 Å) and 3 Y (1 at 2.78 and 2 at 2.86 Å)", "Al": "8 Ni at 2.44 Å and 4 Y at 3.19 Å [icosahedron]"}, "shortest_distances_of_other_pairs_Å": {"Y–Y": 3.98, "Al–Al": 3.98}, "lowest_mixture_of_other_formulas": [{"formula": "Y2Ni9Al", "space_group": "Cmmm", "share_of_atoms": 0.667, "formation_energy_eV_per_atom": -0.389, "structure_is_by_analogy": true}, {"formula": "YNi3Al2", "space_group": "P6/mmm", "share_of_atoms": 0.333, "formation_energy_eV_per_atom": -0.611, "structure_is_by_analogy": true}], "energy_above_that_mixture_meV_per_atom": -29}, "measured": ["Measured on YNi4Al (Haucke compound, P6/mmm): Sommerfeld coefficient 1.97 mJ/(K²·mol of atoms) (polycrystal, low-temperature calorimetry)."], "structure": {"cell": {"a": 4.975, "b": 8.381, "c": 3.979}, "sites": [["Y", "2a", 0, 0, 0], ["Ni", "4f", 0.25, 0.25, 0.5], ["Ni", "4i", 0, 0.3313, 0], ["Al", "2c", 0.5, 0, 0.5]], "relaxed_in": "r²SCAN", "before_relaxation": {"source": "a guess, made by putting other elements into another crystal's structure, and relaxing or resizing it with learned potentials", "space_group": "Cmmm", "cell": {"a": 4.978, "b": 8.365, "c": 3.98}, "sites": [["Y", "2a", 0, 0, 0], ["Ni", "4f", 0.25, 0.25, 0.5], ["Ni", "4i", 0, 0.3318, 0], ["Al", "2c", 0.5, 0, 0.5]]}}, "notes_on_the_results": {"notes": ["The relaxed crystal is itself among the listed phases, one built by analogy with a form of TbNi₄Al.", "No lower state came from starting with parallel spins."]}, "run_times": {"relaxation_and_ground_state": ["The learned potential PET-OMat, first guess at the structure, which DFT may not use (6 atoms): 9 s on 4 vCPUs (AMD EPYC).", "r²SCAN single point, 5 runs (6 atoms): from 9 s (360 k-points, light settings) to 15 s (1,100 k-points) on 4 vCPUs (AMD EPYC), summing to 58 s.", "r²SCAN relaxation (6 atoms, 504 k-points, 7 steps): 18 s on 4 vCPUs (AMD EPYC).", "r²SCAN single point with band energies (6 atoms, 576 k-points, bands at 408 k-points): 7 s on 16 vCPUs (AMD EPYC).", "Together these used 7.5 vCPU-minutes."]}}